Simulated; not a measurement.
{"formula": "Zr3Co2Zn3", "space_group": "P-62m", "property": "optical response and colour of a metal", "method": {"name": "r²SCAN", "program": "dft", "known_error": "In our tests on 21 metals, its reflectance near 633 nm missed the measured one by 4 percentage points in the median, but by 19 to 28 in copper, TiN and AuAl₂, and in an earlier test by 38 in VN."}, "notes": ["The spectrum is that of independent particles, without local fields or spin–orbit coupling. The free electrons' damping isn't calculated, but taken as 0.1 eV. The transitions between bands are smeared by 0.1 eV, and their lifetimes, which would smooth peaks and dips, are left out.", "A reflectance is a flat surface's at normal incidence, and the colour is that of its mirror reflection in daylight. They and ε are means over polarisations. The film is free-standing and has that mean ε, and the sunlight is AM1.5G. The sphere is far smaller than the wavelength, and a value for a range is a mean over photon energy.", "These are the figures of the magnetic order that is given, and can change much with that order. The plasma energy and colour can be far off if the moments are false.", "The lowest plasmon is taken as the first energy at which ε₁ rises through zero with an ε₂ under 2, or under 5 if that zero is sharp. The strongest peak of energy loss can lie far higher. Over 8 eV ε₁ often grazes zero, so the plasmon can be many eV wide, and another zero could have counted. Its energy hasn't been tested against measurement.", "The remaining notes are on the crystal's structure and ground state.", "r²SCAN puts the magnetic metals Cr, Fe and Co too low in energy beside many of their compounds, so one that has been made can seem unstable, most of all where that element is among its competing phases.", "r²SCAN can give a metal moments that are too large, or that the real one lacks, and can choose the wrong order."], "structure": {"cell": {"a": 6.856, "c": 3.269}, "sites": [["Zr", "3f", 0.4197, 0, 0], ["Co", "2d", "1/3", "2/3", 0.5], ["Zn", "3g", 0.7713, 0, 0.5]], "relaxed_in": "r²SCAN", "starting_structure": "a calculated one from the Alexandria database"}, "values": {"unscreened_plasma_energy_of_free_electrons_eV": 3.1, "least_unscreened_plasma_energy_over_polarisations_eV": 2.84, "polarisation_of_plasmon_and_onset": "along c", "lowest_plasmon_eV": 15.25, "interband_onset_eV": null, "reflectance_percent": {"450 nm": 54, "550 nm": 58, "633 nm": 57, "650 nm": 57}, "permittivity_at_633_nm": {"ε1": 0.0, "ε2": 25}, "interband_ε2": {"0.5 eV": 88, "0.75 eV": 60, "1 eV": 39, "1.25 eV": 26, "1.5 eV": 26, "2 eV": 24, "3 eV": 15, "5 eV": 7.0}, "colour_CIELAB": {"L*": 80, "a*": -2, "b*": 3, "C*": 4}, "sunlight_absorbed_by_an_opaque_piece_percent": 40, "daylight_through_a_10_nm_film_percent": 19, "width_of_hyperbolic_range_eV": 0.0, "absorption_of_a_small_sphere_in_water_um2_per_um3": {"400 to 700 nm": 14, "700 to 1350 nm": 4.9}, "mean_interband_ε2_from_800_to_2500_nm": 45}, "ground_state": {"method": "r²SCAN", "program": "dft", "energy_above_hull_meV_per_atom": 63, "magnetic_order": "antiferromagnetic"}, "notes_on_the_results": {"notes": ["The free electrons' plasma energy is 3.10 eV (2.8 across c and 3.6 along c). The plasmon is given for light polarised along c, where the crystal conducts best. That polarisation's ε₁ first rises through zero at 1.21 eV, but with an ε₂ of 27 that is too damped to count as a plasmon. The lowest zero that is sharp, or has little loss, is the plasmon at 15.25 eV.", "For light polarised along c, the ε₂ of the transitions between bands is already over 1 at 0.3 eV, the lowest energy that is looked at, so no onset is given. A clear window, in which it stays under 1 just above the plasmon, is looked for only where the plasmon lies under 5 eV.", "At 633 nm, by axis, ε is 0.52 + 24i across c and −1.0 + 27i along c. Depending on the polarisation, it reflects 56% across c and 59% along c, a contrast of 3 points.", "The absorption of a small sphere of it in water has no strong, clear peak between 0.5 and 5 eV, but rises to 74 μm² per μm³ by 5 eV. The sphere's plasmon needs ε₁ near −3.5 and a small ε₂.", "From 1.93 eV to 2.13 eV, ε₁ is negative for one polarisation and positive for another, and that is the widest of several such stretches. But to count as hyperbolic it has to be larger in size than ε₂ in both, and no such range is 0.05 eV wide. Within that stretch it comes nearest at 2.04 eV, where ε is 1.2 + 24i across c and −1.6 + 25i along c."]}, "run_times": {"this_property": ["r²SCAN single point with independent-particle optics (8 atoms, 960 k-points, 121 bands, k·p interpolation between the k-points, spin-polarised): 65 s on 16 vCPUs (AMD EPYC)."]}}